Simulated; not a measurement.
{"formula": "Hf3GeO8", "space_group": "I-42m", "property": "core-level shift in X-ray photoemission", "of": {"line": "O 1s", "reference": "IrO₂, in space group 136"}, "method": {"name": "r²SCAN without spin–orbit coupling, with a core electron taken out of one atom in a supercell of 96 atoms, and the valence electrons relaxed (ΔSCF). Our own script subtracts the reference crystal's result", "program": "VASP 6.6.1, with our DFT code and pydefect 0.10.1 for a charged supercell's images", "known_error": "In our tests on 16 lines of oxides with a gap, 11 shifts were 0.4 to 1.5 eV above the measured ones, by 1.1 on average, and the others, which were Ti's and those of the narrow-gap Bi₂O₂Se, were up to 0.8 below them."}, "notes": ["The hole leaves the supercell charged. The screening part includes a correction of +0.45 eV for its periodic images, with the electrons' permittivity of 4.3 to 4.6 that our DFT code gives in r²SCAN.", "Counted from the valence band's top, as the known error's measurements of such crystals are too, a shift tells as much of that top as of the atom's charge. Counted from the Fermi level, as most spectra are, the line would lie higher by up to that top's real distance from the conduction band. The top is r²SCAN's, whose error differs between kinds of state, so a small shift between two crystals with unlike tops may be the functional's.", "The sites of O are numbered as the structure lists them, and a value without a site is the mean over its atoms.", "A positive shift is a higher binding energy than the reference's. The initial-state part is from the level's depth in the ground state, and the screening part is positive where the hole is screened less well than in the reference. Satellites, vibrations and surfaces are left out.", "The level's depth is from the crystal's own cell, and the screening part from two runs of the supercell with the same settings, with the hole and without. There the hole's atom is a species of its own, and the others may have softer PAW files.", "The reference was calculated at its measured structure.", "The remaining notes are on the crystal's structure and ground state.", "The gap in r²SCAN is typically 20 to 30% too narrow, by our tests."], "values": {"binding_energy_from_the_valence_band_top_eV": 528.24, "binding_energy_shift_eV": -1.76, "initial_state_part_eV": -3.49, "screening_part_eV": 1.73, "binding_energy_from_the_valence_band_top_by_site_eV": {"O1": 527.95, "O2": 528.54}, "binding_energy_shift_by_site_eV": {"O1": -2.05, "O2": -1.46}, "initial_state_part_by_site_eV": {"O1": -3.77, "O2": -3.2}, "screening_part_by_site_eV": {"O1": 1.72, "O2": 1.74}, "counted_from": "the valence band's top", "reference_counted_from": "the Fermi level"}, "structure": {"cell": {"a": 4.984, "c": 10.442}, "sites": [["Hf", "2a", 0, 0, 0], ["Hf", "4d", 0, 0.5, 0.25], ["Ge", "2b", 0, 0, 0.5], ["O", "8i", 0.1966, 0.1966, 0.1599], ["O", "8i", 0.2148, 0.2148, 0.4113]], "relaxed_in": "r²SCAN", "starting_structure": "a calculated one from the Materials Project"}, "ground_state": {"method": "r²SCAN", "program": "our DFT code", "energy_above_hull_meV_per_atom": 12, "magnetic_order": "none"}, "run_times": {"this_property": ["Our DFT code, r²SCAN DFPT permittivity and Born charges with their ground state (12 atoms, 75 k-points, further k-points of its own for the field's response): 18 s on 4 vCPUs (AMD EPYC).", "pydefect, image-charge correction: 1 s on 4 vCPUs (Intel Xeon).", "Its runs, timed or not, include those on its reference."]}}